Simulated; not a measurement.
{"property": "how strain changes a point defect's energies", "host": "B20 CoSi", "formula": "CoSi", "defect": "As on a site of Si", "symbol": "As_Si", "method": "Plane-wave PAW DFT, in a supercell of 128 sites with 4×4×4 k-points, Methfessel–Paxton smearing of 0.2 eV and the defect's own symmetry, at 0 K and without vibrations, dispersion or spin–orbit coupling. It started on that site and was rattled and relaxed, and no other site was searched. PBEsol relaxed the atoms to 0.005 eV/Å without strain, and to 0.01 at each strain of the series. r²SCAN and RPBE each moved the atoms again, without strain. Each method has its own lattice and elastic constants, and its cutoff's middle is 390 eV in PBEsol, 570 eV in r²SCAN and 390 eV in RPBE. Each relaxed cell was searched for lower electronic states of that symmetry. A strained one starts from the unstrained structure and magnetic order, so another form may come lower under strain. Dipoles come from the stress less the perfect supercell's, averaged over the defect's own symmetry.", "known_error": "On about 4×4×4 k-points the main method (PBEsol, or RPBE in Fe, Co and Ni) missed 63 measured volumes of solutes and vacancies in elemental metals by just over 25% of their mean size on average, with every clear sign right, which narrowly fails a mark that was set beforehand. It was worst in iron and for both vacancies that were checked, whose contractions came out about twice the measured ones. No compound was checked. The series' departures from straight lines depend on the k-mesh, and are unsure.", "definitions": "Strain and stress are positive in tension. The conventional cell's a lies along x and its b in the plane of x and y, and tensors are listed as xx, yy, zz, yz, xz and xy. The elastic dipole is minus the formation energy's slope in the strain, with the atoms' chemical potentials fixed. The relaxation volume is that energy's slope in the pressure, where 1 Å³ is 6.24 meV/GPa. It's the crystal's change of volume at a fixed number of sites. An atom's listed neighbours are only its nearest, and may leave out bonds that are over about a tenth longer. Under biaxial strain the crystal is a film on the named plane with a free face, and under uniaxial stress a bar along the named direction with free sides, both by linear elasticity.", "notes": ["In PBEsol the program doubted the state or energy of the defect (carriers_across_gap).", "In r²SCAN the program doubted the state or energy of the defect (carriers_across_gap)."], "host_crystal": {"space_group": "P2_13", "a_b_c_Å": {"PBEsol": [4.385, 4.385, 4.385], "r²SCAN": [4.382, 4.382, 4.382], "RPBE": [4.458, 4.458, 4.458]}, "volume_per_atom_Å3": {"PBEsol": 10.54, "r²SCAN": 10.52, "RPBE": 11.08}, "bulk_modulus_GPa": {"PBEsol": 241, "r²SCAN": 246, "RPBE": 208}, "elastic_constants_in_PBEsol_GPa": {"C11": 406, "C12": 159, "C44": 131}}, "structure_in_PBEsol": {"point_group_within_0.04_Å": "3", "in_words": "One As has 7 Co at 2.31 to 2.41 Å, and lies on a site of Si, which in the perfect crystal has 7 neighbours at a mean 2.35 Å.", "nearest_atoms_Å": ["As 0.00 0.00 0.00", "Co 1.33 1.33 1.33", "Co -2.15 0.05 -0.87", "Co 0.05 -0.87 -2.15", "Co -0.87 -2.15 0.05", "Co -0.86 2.25 0.05", "Co 0.05 -0.86 2.25", "Co 2.25 0.05 -0.86"]}, "Bader_charges_and_volumes_in_PBEsol": "As -0.12 e and 12.8 Å³; the perfect host's Co -0.54 e and 11.1 Å³; the perfect host's Si +0.54 e and 10.0 Å³", "elastic_dipole_eV": {"PBEsol": [4.3, 4.3, 4.3, 0.0, 0.0, 0.0], "r²SCAN": [4.7, 4.7, 4.7, 0.0, 0.0, 0.0], "RPBE": [4.4, 4.4, 4.4, 0.0, 0.0, 0.0]}, "relaxation_volume_Å3": {"PBEsol": 2.8, "r²SCAN": 3.1, "RPBE": 3.4}, "slopes_of_the_formation_energy": {"meV_per_%_of_biaxial_strain": {"(0 0 1)": {"PBEsol": -52, "r²SCAN": -58, "RPBE": -53}}, "meV_per_%_of_strain_under_uniaxial_stress": {"[1 0 0]": {"PBEsol": -19, "r²SCAN": -21, "RPBE": -19}}}, "agreement_of_the_methods": "Each of the defect's volumes and slopes has 3 methods. Of the 3 that aren't close to zero, they agree on every sign, and their range is a median 11% of the largest size.", "series_in_PBEsol": {"hydrostatic_pressure": {"volume_change_%": [-1.5, 0.0, 1.5], "pressure_GPa": [3.76, 0.0, -3.48], "defect": {"change_in_formation_energy_meV": [66, 0, -63], "mean_distance_from_As_to_its_7_nearest_Co_Å": [2.347, 2.359, 2.371]}}, "biaxial_strain_on_(0 0 1)": {"strain_%": [-2.0, -1.0, 0.0, 1.0, 2.0], "stress_GPa": [-9.63, -4.6, 0.0, 4.21, 8.05], "volume_change_per_unit_strain": 1.22, "defect": {"change_in_formation_energy_meV": [106, 52, 0, -52, -104], "mean_distance_from_As_to_its_7_nearest_Co_Å": [2.34, 2.349, 2.359, 2.369, 2.379]}}, "uniaxial_stress_along_[1 0 0]": {"strain_%": [-1.0, 0.0, 1.0], "stress_GPa": [-3.31, 0.0, 3.02], "volume_change_per_unit_strain": 0.44, "defect": {"change_in_formation_energy_meV": [19, 0, -19], "mean_distance_from_As_to_its_7_nearest_Co_Å": [2.355, 2.359, 2.362]}}}, "run_times": ["PBEsol relaxation, in the DFT code (128 atoms): 36 s on 32 vCPUs (AMD EPYC).", "PBEsol relaxation and search for lower states of the perfect supercell, in the DFT code (128 atoms): 75 s on 32 vCPUs (AMD EPYC).", "PBEsol relaxation and search for lower states, in the DFT code (128 atoms): 269 s on 32 vCPUs (AMD EPYC).", "PBEsol relaxations and searches for lower states under strain of the perfect supercell, in the DFT code, 3 runs (128 atoms): 165 to 366 s each on 32 vCPUs (AMD EPYC).", "PBEsol relaxations and searches for lower states under strain, in the DFT code, 3 runs (128 atoms): 681 to 1,606 s each on 32 vCPUs (AMD EPYC).", "r²SCAN relaxation and search for lower states of the perfect supercell, in the DFT code (128 atoms): 139 s on 32 vCPUs (AMD EPYC).", "r²SCAN relaxation and search for lower states, in the DFT code (128 atoms): 844 s on 32 vCPUs (AMD EPYC).", "RPBE relaxation and search for lower states of the perfect supercell, in the DFT code (128 atoms): 73 s on 32 vCPUs (AMD EPYC).", "RPBE relaxation and search for lower states, in the DFT code (128 atoms): 338 s on 32 vCPUs (Intel Xeon)."]}